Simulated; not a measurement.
{"formula": "YOF", "space_group": "Pnma", "property": "surface energy and band edges", "of": {"face": "(1 0 1)", "termination": "F, with F at 0.94 Å beneath it as cut"}, "method": {"name": "r²SCAN on a slab, with HSE06 for the band edges that are marked so", "program": "dft", "known_error": "In our tests on ten faces, ionisation energies were on average 0.4 eV off in HSE06 and 0.8 in r²SCAN, and up to 1.1 and 1.7 too low (MgO), and seven faces' affinities 0.3 and 0.4 eV off on average, and up to 0.9 and 1.2; the surface energy is untested."}, "notes": ["The band edges are the crystal's own, and leave out the face's states in the gap.", "The cut isn't flat, but goes round some atoms.", "The cut breaks 16.9 Y–F (2.37 to 2.43 Å) and 5.6 Y–O (2.30 Å) bonds per nm², for the two new faces together.", "The slab is bare and stoichiometric. A learned potential (PET-OMat) chose its cut and starting positions, from which r²SCAN relaxed it, with its middle held. A reconstruction may have been missed.", "The remaining notes are on the crystal's structure and ground state.", "The gap in r²SCAN is typically 20 to 30% too narrow, by our tests."], "caution": "Some of these results are doubtful; see the notes after them.", "structure": {"cell": {"a": 7.617, "b": 3.798, "c": 5.41}, "sites": [["Y", "4c", 0.128, 0.25, 0.2118], ["O", "4c", 0.3605, 0.25, 0.4831], ["F", "4c", 0.3939, 0.25, 0.9834]], "relaxed_in": "r²SCAN", "starting_structure": "a calculated one from the Open Quantum Materials Database", "slab": {"atoms": 60, "thickness_A": 22.1, "surface_cell": {"a": 3.8, "b": 9.34, "gamma": 90.0}}}, "values": {"surface_energy_J_per_m2": 0.93, "ionisation_energy_eV": 7.13, "electron_affinity_eV": 1.12, "ionisation_energy_hse06_eV": 7.88, "electron_affinity_hse06_eV": 0.68, "gap_at_face_eV": 5.23, "filled_surface_states_above_valence_top_eV": 0.35, "empty_surface_states_below_conduction_bottom_eV": 0.43, "tensile_surface_stress_averaged_over_directions_N_per_m": 1.7, "outer_atoms_move_out_from_slab_middle_A": {"F": 0.02}}, "ground_state": {"method": "r²SCAN", "program": "dft", "energy_above_hull_meV_per_atom": 13, "magnetic_order": "none"}, "notes_on_the_results": {"notes": ["The gap is wider than any in our tests, so the band edges may be off by more than in those.", "The remaining notes are on the crystal's structure and ground state.", "The crystal lies 13 meV per atom above another structure of this formula, a measured one (COD 2106385) in space group R-3m."]}, "run_times": {"this_property": ["The learned potential PET-OMat, first guess at the structure, which DFT may not use (12 atoms): 12 s on 4 vCPUs (AMD EPYC).", "The learned potential PET-OMat, screening and relaxations of candidate slabs, 3 runs (at most 128 atoms): from 37 s (1 face) to 5.7 min (13 faces) on 16 vCPUs (Intel Xeon), summing to 7.4 min.", "r²SCAN relaxation in a fixed cell, 8 runs (cell with vacuum): from 12 s (24 atoms, 15 k-points, 7 steps) to 40 s (72 atoms, 10 k-points, 4 steps) on 16 vCPUs (AMD EPYC), summing to 2.7 min.", "r²SCAN single point, 5 runs (cell with vacuum): from 13 s (36 atoms, 24 k-points) to 31 s (72 atoms, 12 k-points) on 16 vCPUs (AMD EPYC), summing to 1.7 min.", "r²SCAN single point, 10 runs: from 10 s (12 atoms, 96 k-points) to 61 s (36 atoms, 24 k-points, cell with vacuum) on 4 vCPUs (AMD EPYC), summing to 3.9 min.", "r²SCAN single point with band energies, 4 runs (cell with vacuum): from 27 s (36 atoms, 24 k-points, bands at 33 k-points) to 65 s (72 atoms, 12 k-points, bands at 21 k-points) on 16 vCPUs (AMD EPYC), summing to 3.1 min.", "r²SCAN single point with band energies, 2 runs (12 atoms, bands at 1 k-point): 7 s (32 k-points) and 8 s (64 k-points) on 4 vCPUs (AMD EPYC).", "HSE06 single point with band energies (12 atoms, 32 k-points, bands at 4 k-points): 12 s on 16 vCPUs (AMD EPYC).", "HSE06 single point, 4 runs (cell with vacuum): from 1.8 min (24 atoms, 12 k-points) to 11 min (36 atoms, 8 k-points) on 16 vCPUs (AMD EPYC), summing to 21 min.", "Together these used 10 vCPU-hours.", "These runs were for 4 cuts of its faces together."]}}